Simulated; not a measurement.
{"formula": "NiIr4Ga3", "space_group": "I4/mmm", "property": "magnetic moments under pressure", "method": {"name": "r²SCAN, from cells of slightly less and more volume with the shape and atoms relaxed, at 0 K", "program": "dft", "known_error": "In our tests of r²SCAN on three strongly magnetic metals, the net moment's fall with pressure was within 12% of the measured one in two of them, but three times too small in YFe₂, and in 29 crystals whose d ln m/d ln V was 1 or more, another meta-GGA found no magnetic order in half, and typically differed by a factor of two in the rest."}, "notes": ["The values leave out spin–orbit coupling.", "The remaining notes are on the crystal's structure and ground state.", "r²SCAN can give a metal moments that are too large, or that the real one lacks, and can choose the wrong order."], "caution": "The crystal's structure or ground state is in some doubt; see the notes after the results.", "values": {"log_moment_slope_with_log_volume": 0.56, "hydrostatic_bulk_modulus_GPa": 252}, "structure": {"cell": {"a": 4.25, "c": 11.971}, "sites": [["Ni", "2a", 0, 0, 0], ["Ir", "8g", 0, 0.5, 0.1249], ["Ga", "2b", 0, 0, 0.5], ["Ga", "4e", 0, 0, 0.2464]], "relaxed_in": "r²SCAN", "starting_structure": "a calculated one from the Alexandria database"}, "ground_state": {"method": "r²SCAN", "program": "dft", "energy_above_hull_meV_per_atom": 4, "magnetic_order": "ferromagnetic", "kind_of_order_is_decided_in_this_method": false}, "notes_on_the_results": {"notes": ["With 2% less and more volume (steps of 0.02 in ln V), and the shape and atoms relaxed, in the same magnetic order, the pressure changes by +5.29 and −4.80 GPa, which is a bulk modulus of 252 GPa. Each 1% of volume changes a by 0.34% and c by 0.33%.", "The integral of the spin density's size, which is 0.24 μB per atom, changes by −1.18% when squeezed and by +1.07% when stretched, so d ln m/d ln V is 0.56. The net moment changes by −0.012 and +0.010 μB per formula unit.", "The remaining notes are on the crystal's structure and ground state.", "The magnetic order is undecided, since an order that lay near or below parallel spins in rougher runs has no final run on this structure.", "A distortion to a lower symmetry shifts atoms by up to 0.02 Å, which is averaged out in the structure that is given."]}, "run_times": {"this_property": ["r²SCAN relaxation in a fixed cell, 9 runs (32 atoms, 225 k-points, spin-polarised): from 2.5 min (2 steps) to 4.1 min (4 steps) on 16 vCPUs (AMD EPYC), summing to 30 min."]}}